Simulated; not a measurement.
{"series": "On oxides, a metal atom takes 3 acac", "what_changes": "the surface", "about": "These values are gathered from the members' own records, and the series may have further members that aren't given here. A pair of members is compared in the methods that have both. The methods disagree on it if two put it in opposite orders, each by more than any stated margin, and it's otherwise too close to tell if one is within that margin. Signs are counted likewise. A percentage is null where the mean size is within the margin. Agreement between methods doesn't show that they're right.", "quantities": [{"quantity": "the energy to take up the last ligand from its acid, in eV", "methods_and_checks": ["A model of a step in thermal atomic layer etching. Materials and reagents are varied systematically, so this pair needn't be a known or workable etch. Each value is the energy of its equation's right side less the left, so a large positive one is a very unfavourable step. What isn't in square brackets is a gas. Each gas is the one written molecule, though some would condense or form dimers, as those of Al and Ga do strongly. Plane-wave PAW DFT, with no zero-point terms. Learned potentials proposed the structures, r²SCAN+rVV10 converged them, and any other method is a single point on those. RPBE has no dispersion term, so can put a state that dispersion binds, as it does a large adsorbed molecule, far too high. This sort missed our check against whether acetylacetone etches oxide powders continuously, a little or not at all, which tests only an order. Over 9 cases, the energy of an atom's whole removal from one flat face in r²SCAN+rVV10 put 7 of 20 like pairs (35%) in the measured order, where the mark was 75% and chance gives 50%. So these energies alone don't tell which oxides an acid etches. No other acid was tested. Split afterwards, 4 of 6 pairs of one valence were right, but only 3 of the other 14. The likely reason is that these energies lack the entropy of the gas that is used up, and so favour a metal that takes more ligands. With two or more ligands on the atom, one search alone can miss a far lower form. "], "members": [{"member": "amorphous SiO₂ with 1.4 free OH per nm²", "note": "[Si with 2 acac, 2 H] + Hacac → [Si with 3 acac, 3 H]. With 2 acac, 1 of the surface's own O has changed site. That state's energy includes this, on which the methods can differ much. With 2 acac, the Si atom has moved 2.9 Å from its site, and is already partly removed. On the surface SiC₁₅H₂₁O₆ is held as a cation, with a Bader charge of +0.9. With 3 acac, 1 proton lies under the surface, and no way there was calculated. So that state's energy isn't that of binding on top. With 3 acac, 1 of the surface's own O has changed site. That state's energy includes this, on which the methods can differ much. With 3 acac, the Si atom has moved 5.7 Å from its site, and is already partly removed. acac is acetylacetonate. The reacting Si is in a strained three-membered ring, so it's probably more reactive than most of a silica surface. The whole face can rebuild to a lower form. Its own record lists a doubt.", "r²SCAN+rVV10": -1.16, "HSE06-D3(BJ)": -1.23, "rev-vdW-DF2": -1.07, "RPBE": 0.14, "ωB97M-V": -1.28}, {"member": "bare Cr₂O₃(01-12)", "note": "[Cr with 2 acac, 2 H] + Hacac → [Cr with 3 acac, 3 H]. With 2 acac, 1 of the surface's own O has changed site. That state's energy includes this, on which the methods can differ much. With 3 acac, the Cr atom has moved 2.3 Å from its site, and is already partly removed. acac is acetylacetonate. By a learned potential, the surface with 2 acac on its Cr atom and 2 H on its O atoms is metastable by about 0.7 eV. Its own record lists a doubt.", "r²SCAN+rVV10": -1.59, "HSE06-D3(BJ)": -1.63, "rev-vdW-DF2": -1.06, "RPBE": -0.03}, {"member": "bare amorphous Al₂O₃", "note": "[Al with 2 acac, 2 H] + Hacac → [Al with 3 acac, 3 H]. With 3 acac, 1 of the surface's own O has changed site. That state's energy includes this, on which the methods can differ much. With 3 acac, the Al atom has moved 3.6 Å from its site, and is already partly removed. acac is acetylacetonate. By a learned potential, the surface with 2 acac on its Al atom and 2 H on its O atoms is metastable by about 0.5 eV. Its own record lists a doubt.", "r²SCAN+rVV10": -1.17, "HSE06-D3(BJ)": -1.12, "rev-vdW-DF2": -1.07, "RPBE": 0.4, "ωB97M-V": -1.4}, {"member": "bare amorphous HfO₂", "note": "[Hf with 2 acac, 2 H] + Hacac → [Hf with 3 acac, 3 H]. With 3 acac, the Hf atom has moved 2.8 Å from its site, and is already partly removed. With 3 acac, a ligand is mainly bonded to a neighbouring Hf atom. acac is acetylacetonate. By a learned potential, the surface with 2 acac on its Hf atom and 2 H on its O atoms is metastable by about 0.7 eV. Its own record lists a doubt.", "r²SCAN+rVV10": -1.24, "HSE06-D3(BJ)": -1.15, "rev-vdW-DF2": -1.15, "RPBE": -0.45, "ωB97M-V": -1.21}, {"member": "bare anatase TiO₂(101)", "note": "[Ti with 2 acac, 2 H] + Hacac → [Ti with 3 acac, 3 H]. With 2 acac, 1 of the surface's own O has changed site. That state's energy includes this, on which the methods can differ much. With 3 acac, 1 proton lies under the surface, and no way there was calculated. So that state's energy isn't that of binding on top. With 3 acac, the Ti atom has moved 3.2 Å from its site, and is already partly removed. acac is acetylacetonate. By a learned potential, the surface with 3 acac on its Ti atom and 3 H on its O atoms is metastable by about 0.5 eV. Its own record lists a doubt.", "r²SCAN+rVV10": -0.38, "HSE06-D3(BJ)": -0.27, "rev-vdW-DF2": -0.42, "ωB97M-V": -0.44}, {"member": "bare bixbyite In₂O₃(111)", "note": "[In with 2 acac, 2 H] + Hacac → [In with 3 acac, 3 H]. With 2 acac, 1 of the surface's own O has changed site. That state's energy includes this, on which the methods can differ much. acac is acetylacetonate. By a learned potential, the surface with 3 acac on its In atom and 3 H on its O atoms is metastable by about 1.5 eV. Its own record lists a doubt.", "r²SCAN+rVV10": -1.21, "HSE06-D3(BJ)": -1.07, "rev-vdW-DF2": -1.01, "RPBE": 0.16, "ωB97M-V": -1.24}, {"member": "bare bixbyite Sc₂O₃(111)", "note": "[Sc with 2 acac, 2 H] + Hacac → [Sc with 3 acac, 3 H]. With 2 acac, 1 of the surface's own O has changed site. That state's energy includes this, on which the methods can differ much. With 2 acac, a ligand is mainly bonded to a neighbouring Sc atom. With 3 acac, the Sc atom has moved 2.3 Å from its site, and is already partly removed. acac is acetylacetonate. By a learned potential, the surface with 3 acac on its Sc atom and 3 H on its O atoms is metastable by about 1.4 eV. Its own record lists a doubt.", "r²SCAN+rVV10": -1.26, "HSE06-D3(BJ)": -1.35, "rev-vdW-DF2": -1.07, "RPBE": -0.08, "ωB97M-V": -1.31}, {"member": "bare bixbyite Y₂O₃(111)", "note": "No reliable value was found."}, {"member": "bare hexagonal La₂O₃(0001)", "note": "[La with 2 acac, 2 H] + Hacac → [La with 3 acac, 3 H]. With 3 acac, 1 of the surface's own O has changed site. That state's energy includes this, on which the methods can differ much. acac is acetylacetonate. By a learned potential, the surface with 3 acac on its La atom and 3 H on its O atoms is metastable by about 0.3 eV. Its own record lists a doubt.", "r²SCAN+rVV10": -2.21, "HSE06-D3(BJ)": -2.32, "rev-vdW-DF2": -1.82, "RPBE": -0.16, "ωB97M-V": -2.44}, {"member": "bare monoclinic HfO₂(-111)", "note": "[Hf with 2 acac, 2 H] + Hacac → [Hf with 3 acac, 3 H]. With 2 acac, 1 of the surface's own O has changed site. That state's energy includes this, on which the methods can differ much. With 3 acac, 1 proton lies under the surface, and no way there was calculated. So that state's energy isn't that of binding on top. acac is acetylacetonate. By a learned potential, the surface with 3 acac on its Hf atom and 3 H on its O atoms is metastable by about 1.5 eV. Its own record lists a doubt.", "r²SCAN+rVV10": -0.52, "HSE06-D3(BJ)": -0.35, "rev-vdW-DF2": -0.31, "RPBE": 1.07, "ωB97M-V": -0.58}, {"member": "bare monoclinic ZrO₂(-111)", "note": "[Zr with 2 acac, 2 H] + Hacac → [Zr with 3 acac, 3 H]. With 2 acac, 1 of the surface's own O has changed site. That state's energy includes this, on which the methods can differ much. With 3 acac, 1 proton lies under the surface, and no way there was calculated. So that state's energy isn't that of binding on top. acac is acetylacetonate. By a learned potential, the surface with 3 acac on its Zr atom and 3 H on its O atoms is metastable by about 1.4 eV. Its own record lists a doubt.", "r²SCAN+rVV10": -0.67, "HSE06-D3(BJ)": -0.46, "rev-vdW-DF2": -0.44, "RPBE": 0.9, "ωB97M-V": -0.71}, {"member": "bare rutile GeO₂(110)", "note": "[Ge with 2 acac, 2 H] + Hacac → [Ge with 3 acac, 3 H]. With 2 acac, the Ge atom has moved 4.5 Å from its site, and is already partly removed. With 3 acac, the Ge atom has moved 4.5 Å from its site, and is already partly removed. acac is acetylacetonate. By a learned potential, the surface with 2 acac on its Ge atom and 2 H on its O atoms is metastable by about 2.0 eV. Its own record lists a doubt.", "r²SCAN+rVV10": -1.61, "HSE06-D3(BJ)": -1.44, "rev-vdW-DF2": -1.19, "RPBE": -0.05, "ωB97M-V": -1.63}, {"member": "bare rutile SnO₂(110)", "note": "[Sn with 2 acac, 2 H] + Hacac → [Sn with 3 acac, 3 H]. With 2 acac, 1 proton lies under the surface, and no way there was calculated. So that state's energy isn't that of binding on top. With 3 acac, the Sn atom has moved 6.6 Å from its site, and is already partly removed. acac is acetylacetonate. By a learned potential, the surface with 2 acac on its Sn atom and 2 H on its O atoms is metastable by about 2.6 eV. Its own record lists a doubt.", "r²SCAN+rVV10": -1.0, "HSE06-D3(BJ)": -1.02, "rev-vdW-DF2": -0.7}, {"member": "bare rutile TiO₂(110)", "note": "[Ti with 2 acac, 2 H] + Hacac → [Ti with 3 acac, 3 H]. With 2 acac, the Ti atom has moved 5.3 Å from its site, and is already partly removed. With 3 acac, the Ti atom has moved 5.5 Å from its site, and is already partly removed. acac is acetylacetonate. By a learned potential, the surface with 2 acac on its Ti atom and 2 H on its O atoms is metastable by about 1.3 eV. Its own record lists a doubt.", "r²SCAN+rVV10": -0.93, "HSE06-D3(BJ)": -0.94, "rev-vdW-DF2": -0.69, "RPBE": 0.66, "ωB97M-V": -1.14}, {"member": "bare α-Al₂O₃(0001)", "note": "[Al with 2 acac, 2 H] + Hacac → [Al with 3 acac, 3 H]. With 2 acac, the Al atom has moved 2.8 Å from its site. With 3 acac, the Al atom has moved 3.0 Å from its site. acac is acetylacetonate. Its own record lists a doubt.", "r²SCAN+rVV10": -2.87, "HSE06-D3(BJ)": -2.81, "rev-vdW-DF2": -2.53, "RPBE": -0.89, "ωB97M-V": -2.94}, {"member": "bare α-Fe₂O₃(01-12)", "note": "[Fe with 2 acac, 2 H] + Hacac → [Fe with 3 acac, 3 H]. With 2 acac, the Fe atom has moved 2.1 Å from its site, and is already partly removed. With 3 acac, the Fe atom has moved 2.3 Å from its site, and is already partly removed. acac is acetylacetonate. By a learned potential, the surface with 2 acac on its Fe atom and 2 H on its O atoms is metastable by about 0.8 eV. HSE06-D3(BJ) is less sure here. Its own record lists a doubt.", "r²SCAN+rVV10": -1.55, "HSE06-D3(BJ)": -1.44, "rev-vdW-DF2": -0.95, "RPBE": 0.65}, {"member": "bare β-Ga₂O₃(010)", "note": "[Ga with 2 acac, 2 H] + Hacac → [Ga with 3 acac, 3 H]. With 2 acac, 1 of the surface's own O has changed site. That state's energy includes this, on which the methods can differ much. With 2 acac, the Ga atom has moved 3.5 Å from its site, and is already partly removed. With 3 acac, 1 of the surface's own O has changed site. That state's energy includes this, on which the methods can differ much. With 3 acac, the Ga atom has moved 3.5 Å from its site, and is already partly removed. acac is acetylacetonate. The whole face can rebuild to a lower form. Its own record lists a doubt.", "r²SCAN+rVV10": -2.29, "HSE06-D3(BJ)": -2.11, "rev-vdW-DF2": -1.72, "RPBE": 0.51, "ωB97M-V": -2.37}]}, {"quantity": "the energy for the atom to leave with its ligands, in eV", "methods_and_checks": ["A model of a step in thermal atomic layer etching. Materials and reagents are varied systematically, so this pair needn't be a known or workable etch. Each value is the energy of its equation's right side less the left, so a large positive one is a very unfavourable step. What isn't in square brackets is a gas. Each gas is the one written molecule, though some would condense or form dimers, as those of Al and Ga do strongly. Plane-wave PAW DFT, with no zero-point terms. Learned potentials proposed the structures, r²SCAN+rVV10 converged them, and any other method is a single point on those. RPBE has no dispersion term, so can put a state that dispersion binds, as it does a large adsorbed molecule, far too high. This sort missed our check against whether acetylacetone etches oxide powders continuously, a little or not at all, which tests only an order. Over 9 cases, the energy of an atom's whole removal from one flat face in r²SCAN+rVV10 put 7 of 20 like pairs (35%) in the measured order, where the mark was 75% and chance gives 50%. So these energies alone don't tell which oxides an acid etches. No other acid was tested. Split afterwards, 4 of 6 pairs of one valence were right, but only 3 of the other 14. The likely reason is that these energies lack the entropy of the gas that is used up, and so favour a metal that takes more ligands. With two or more ligands on the atom, one search alone can miss a far lower form. "], "members": [{"member": "bare Cr₂O₃(01-12)", "note": "[Cr with 3 acac, 3 H] → [vacancy, 3 H] + Cr(acac)₃. With 3 acac, the Cr atom has moved 2.3 Å from its site, and is already partly removed. By a learned potential, the surface with 3 acac on its Cr atom and 3 H on its O atoms is metastable by about 0.2 eV. HSE06-D3(BJ) is less sure here. Its own record lists a doubt.", "r²SCAN+rVV10": 4.05, "HSE06-D3(BJ)": 3.98, "rev-vdW-DF2": 3.0, "RPBE": -0.75}, {"member": "bare amorphous Al₂O₃", "note": "[Al with 3 acac, 3 H] → [vacancy, 3 H] + Al(acac)₃. With 3 acac, 1 of the surface's own O has changed site. That state's energy includes this, on which the methods can differ much. With 3 acac, the Al atom has moved 3.6 Å from its site, and is already partly removed. Around the vacancy, 1 of the surface's own O has changed site. That state's energy includes this, on which the methods can differ much. Its own record lists a doubt.", "r²SCAN+rVV10": 2.48, "HSE06-D3(BJ)": 2.65, "rev-vdW-DF2": 2.19, "RPBE": -0.53, "ωB97M-V": 2.82}, {"member": "bare bixbyite In₂O₃(111)", "note": "[In with 3 acac, 3 H] → [vacancy, 3 H] + In(acac)₃. By a learned potential, the surface with 3 acac on its In atom and 3 H on its O atoms is metastable by about 1.5 eV. Its own record lists a doubt.", "r²SCAN+rVV10": 3.73, "HSE06-D3(BJ)": 3.61, "rev-vdW-DF2": 2.83, "RPBE": -0.67, "ωB97M-V": 3.95}, {"member": "bare bixbyite Sc₂O₃(111)", "note": "[Sc with 3 acac, 3 H] → [vacancy, 3 H] + Sc(acac)₃. With 3 acac, the Sc atom has moved 2.3 Å from its site, and is already partly removed. By a learned potential, the surface with 3 acac on its Sc atom and 3 H on its O atoms is metastable by about 1.4 eV. Its own record lists a doubt.", "r²SCAN+rVV10": 4.16, "HSE06-D3(BJ)": 4.62, "rev-vdW-DF2": 3.46, "RPBE": 0.05, "ωB97M-V": 4.48}, {"member": "bare bixbyite Y₂O₃(111)", "note": "No reliable value was found."}, {"member": "bare hexagonal La₂O₃(0001)", "note": "[La with 3 acac, 3 H] → [vacancy, 3 H] + La(acac)₃. With 3 acac, 1 of the surface's own O has changed site. That state's energy includes this, on which the methods can differ much. By a learned potential, the surface with 3 acac on its La atom and 3 H on its O atoms is metastable by about 0.3 eV. Its own record lists a doubt.", "r²SCAN+rVV10": 4.62, "HSE06-D3(BJ)": 5.01, "rev-vdW-DF2": 3.69, "RPBE": -0.91, "ωB97M-V": 4.9}, {"member": "bare α-Al₂O₃(0001)", "note": "[Al with 3 acac, 3 H] → [vacancy, 3 H] + Al(acac)₃. With 3 acac, the Al atom has moved 3.0 Å from its site. Its own record lists a doubt.", "r²SCAN+rVV10": 5.62, "HSE06-D3(BJ)": 6.04, "rev-vdW-DF2": 5.06, "RPBE": 1.69, "ωB97M-V": 5.83}, {"member": "bare α-Fe₂O₃(01-12)", "note": "[Fe with 3 acac, 3 H] → [vacancy, 3 H] + Fe(acac)₃. With 3 acac, the Fe atom has moved 2.3 Å from its site, and is already partly removed. In r²SCAN+rVV10 another spin of Fe(acac)₃ lies within 0.3 eV, which the other methods didn't calculate and may prefer. By a learned potential, the surface with 3 acac on its Fe atom and 3 H on its O atoms is metastable by about 0.7 eV. HSE06-D3(BJ) is less sure here. Its own record lists a doubt.", "r²SCAN+rVV10": 3.36, "HSE06-D3(BJ)": 3.15, "rev-vdW-DF2": 2.32, "RPBE": -1.06}, {"member": "bare β-Ga₂O₃(010)", "note": "[Ga with 3 acac, 3 H] → [vacancy, 3 H] + Ga(acac)₃. With 3 acac, 1 of the surface's own O has changed site. That state's energy includes this, on which the methods can differ much. With 3 acac, the Ga atom has moved 3.5 Å from its site, and is already partly removed. Around the vacancy, 1 of the surface's own O has changed site. That state's energy includes this, on which the methods can differ much. The whole face can rebuild to a lower form. Its own record lists a doubt.", "r²SCAN+rVV10": 4.45, "HSE06-D3(BJ)": 4.37, "rev-vdW-DF2": 3.51, "RPBE": -0.23, "ωB97M-V": 4.64}], "agreement": {"margin": 0.03, "all methods but RPBE": {"on_each_member's_sign": {"agree": 8, "disagree": 0}, "on_each_pair's_order": {"agree": 27, "disagree": 1}}, "all methods": {"on_each_member's_sign": {"agree": 2, "disagree": 6}, "on_each_pair's_order": {"agree": 18, "disagree": 10}}, "HSE06-D3(BJ) against r²SCAN+rVV10": {"on_each_member's_sign": {"agree": 8, "disagree": 0}, "on_each_pair's_order": {"agree": 27, "disagree": 1}, "mean_difference": 0.12, "mean_absolute_difference_as_percent_of_the_mean_size": 5.9, "mean_absolute_difference_in_changes_between_members_as_percent_of_their_mean_size": 29.6}, "rev-vdW-DF2 against r²SCAN+rVV10": {"on_each_member's_sign": {"agree": 8, "disagree": 0}, "on_each_pair's_order": {"agree": 28, "disagree": 0}, "mean_difference": -0.801, "mean_absolute_difference_as_percent_of_the_mean_size": 19.7, "mean_absolute_difference_in_changes_between_members_as_percent_of_their_mean_size": 27.7}, "ωB97M-V against r²SCAN+rVV10": {"on_each_member's_sign": {"agree": 6, "disagree": 0}, "on_each_pair's_order": {"agree": 15, "disagree": 0}, "mean_difference": 0.26, "mean_absolute_difference_as_percent_of_the_mean_size": 6.2, "mean_absolute_difference_in_changes_between_members_as_percent_of_their_mean_size": 6.1}, "RPBE against r²SCAN+rVV10": {"on_each_member's_sign": {"agree": 2, "disagree": 6}, "on_each_pair's_order": {"agree": 18, "disagree": 10}, "mean_difference": -4.36, "mean_absolute_difference_as_percent_of_the_mean_size": 107.4, "mean_absolute_difference_in_changes_between_members_as_percent_of_their_mean_size": 77.6}}}, {"quantity": "the energy of the whole removal from this site, in eV", "methods_and_checks": ["A model of a step in thermal atomic layer etching. Materials and reagents are varied systematically, so this pair needn't be a known or workable etch. Each value is the energy of its equation's right side less the left, so a large positive one is a very unfavourable step. What isn't in square brackets is a gas. Each gas is the one written molecule, though some would condense or form dimers, as those of Al and Ga do strongly. Plane-wave PAW DFT, with no zero-point terms. Learned potentials proposed the structures, r²SCAN+rVV10 converged them, and any other method is a single point on those. RPBE has no dispersion term, so can put a state that dispersion binds, as it does a large adsorbed molecule, far too high. This sort missed our check against whether acetylacetone etches oxide powders continuously, a little or not at all, which tests only an order. Over 9 cases, the energy of an atom's whole removal from one flat face in r²SCAN+rVV10 put 7 of 20 like pairs (35%) in the measured order, where the mark was 75% and chance gives 50%. So these energies alone don't tell which oxides an acid etches. No other acid was tested. Split afterwards, 4 of 6 pairs of one valence were right, but only 3 of the other 14. The likely reason is that these energies lack the entropy of the gas that is used up, and so favour a metal that takes more ligands. With two or more ligands on the atom, one search alone can miss a far lower form. "], "members": [{"member": "bare Cr₂O₃(01-12)", "note": "[surface] + 3 Hacac → [vacancy, 3 H] + Cr(acac)₃. HSE06-D3(BJ) is less sure here. Its own record lists a doubt.", "r²SCAN+rVV10": -2.28, "HSE06-D3(BJ)": -2.01, "rev-vdW-DF2": -1.86, "RPBE": -1.28, "ωB97M-V": -2.36}, {"member": "bare amorphous Al₂O₃", "note": "[surface] + 3 Hacac → [vacancy, 3 H] + Al(acac)₃. Around the vacancy, 1 of the surface's own O has changed site. That state's energy includes this, on which the methods can differ much. Its own record lists a doubt.", "r²SCAN+rVV10": -3.95, "HSE06-D3(BJ)": -3.63, "rev-vdW-DF2": -3.5, "RPBE": -2.62, "ωB97M-V": -3.93}, {"member": "bare bixbyite In₂O₃(111)", "note": "[surface] + 3 Hacac → [vacancy, 3 H] + In(acac)₃. Its own record lists a doubt.", "r²SCAN+rVV10": -1.12, "HSE06-D3(BJ)": -0.94, "rev-vdW-DF2": -0.76, "RPBE": -0.5, "ωB97M-V": -1.2}, {"member": "bare bixbyite Sc₂O₃(111)", "note": "[surface] + 3 Hacac → [vacancy, 3 H] + Sc(acac)₃. Its own record lists a doubt.", "r²SCAN+rVV10": -1.5, "HSE06-D3(BJ)": -1.27, "rev-vdW-DF2": -1.27, "RPBE": -1.13, "ωB97M-V": -1.6}, {"member": "bare bixbyite Y₂O₃(111)", "note": "[surface] + 3 Hacac → [vacancy, 3 H] + Y(acac)₃.", "r²SCAN+rVV10": -1.65, "HSE06-D3(BJ)": -1.53, "rev-vdW-DF2": -1.46, "RPBE": -1.55, "ωB97M-V": -1.77}, {"member": "bare hexagonal La₂O₃(0001)", "note": "[surface] + 3 Hacac → [vacancy, 3 H] + La(acac)₃. Its own record lists a doubt.", "r²SCAN+rVV10": -1.8, "HSE06-D3(BJ)": -1.73, "rev-vdW-DF2": -1.65, "RPBE": -2.04, "ωB97M-V": -2.03}, {"member": "bare α-Al₂O₃(0001)", "note": "[surface] + 3 Hacac → [vacancy, 3 H] + Al(acac)₃. Its own record lists a doubt.", "r²SCAN+rVV10": -3.23, "HSE06-D3(BJ)": -2.82, "rev-vdW-DF2": -2.81, "RPBE": -2.06, "ωB97M-V": -3.21}, {"member": "bare α-Fe₂O₃(01-12)", "note": "[surface] + 3 Hacac → [vacancy, 3 H] + Fe(acac)₃. In r²SCAN+rVV10 another spin of Fe(acac)₃ lies within 0.3 eV, which the other methods didn't calculate and may prefer. HSE06-D3(BJ) is less sure here. Its own record lists a doubt.", "r²SCAN+rVV10": -1.55, "HSE06-D3(BJ)": -1.62, "rev-vdW-DF2": -0.8, "RPBE": -0.4, "ωB97M-V": -1.92}, {"member": "bare β-Ga₂O₃(010)", "note": "[surface] + 3 Hacac → [vacancy, 3 H] + Ga(acac)₃. Around the vacancy, 1 of the surface's own O has changed site. That state's energy includes this, on which the methods can differ much. The whole face can rebuild to a lower form. Its own record lists a doubt.", "r²SCAN+rVV10": -4.05, "HSE06-D3(BJ)": -3.8, "rev-vdW-DF2": -3.51, "RPBE": -3.03, "ωB97M-V": -4.07}], "agreement": {"margin": 0.03, "all methods but RPBE": {"on_each_member's_sign": {"agree": 9, "disagree": 0}, "on_each_pair's_order": {"agree": 33, "disagree": 2, "too_close_to_tell": 1}}, "all methods": {"on_each_member's_sign": {"agree": 9, "disagree": 0}, "on_each_pair's_order": {"agree": 29, "disagree": 5, "too_close_to_tell": 2}}, "HSE06-D3(BJ) against r²SCAN+rVV10": {"on_each_member's_sign": {"agree": 9, "disagree": 0}, "on_each_pair's_order": {"agree": 35, "disagree": 1}, "mean_difference": 0.198, "mean_absolute_difference_as_percent_of_the_mean_size": 9.1, "mean_absolute_difference_in_changes_between_members_as_percent_of_their_mean_size": 13.2}, "rev-vdW-DF2 against r²SCAN+rVV10": {"on_each_member's_sign": {"agree": 9, "disagree": 0}, "on_each_pair's_order": {"agree": 34, "disagree": 1, "too_close_to_tell": 1}, "mean_difference": 0.39, "mean_absolute_difference_as_percent_of_the_mean_size": 16.6, "mean_absolute_difference_in_changes_between_members_as_percent_of_their_mean_size": 17.1}, "ωB97M-V against r²SCAN+rVV10": {"on_each_member's_sign": {"agree": 9, "disagree": 0}, "on_each_pair's_order": {"agree": 35, "disagree": 1}, "mean_difference": -0.107, "mean_absolute_difference_as_percent_of_the_mean_size": 4.9, "mean_absolute_difference_in_changes_between_members_as_percent_of_their_mean_size": 11.0}, "RPBE against r²SCAN+rVV10": {"on_each_member's_sign": {"agree": 9, "disagree": 0}, "on_each_pair's_order": {"agree": 31, "disagree": 4, "too_close_to_tell": 1}, "mean_difference": 0.724, "mean_absolute_difference_as_percent_of_the_mean_size": 33.1, "mean_absolute_difference_in_changes_between_members_as_percent_of_their_mean_size": 49.7}}}, {"quantity": "the energy of the whole removal from the bulk crystal, in eV", "methods_and_checks": ["A model of a step in thermal atomic layer etching. Materials and reagents are varied systematically, so this pair needn't be a known or workable etch. Each value is the energy of its equation's right side less the left, so a large positive one is a very unfavourable step. What isn't in square brackets is a gas. Each gas is the one written molecule, though some would condense or form dimers, as those of Al and Ga do strongly. Plane-wave PAW DFT, with no zero-point terms. Learned potentials proposed the structures, r²SCAN+rVV10 converged them, and any other method is a single point on those. RPBE has no dispersion term, so can put a state that dispersion binds, as it does a large adsorbed molecule, far too high. This sort missed our check against whether acetylacetone etches oxide powders continuously, a little or not at all, which tests only an order. Over 9 cases, the energy of an atom's whole removal from one flat face in r²SCAN+rVV10 put 7 of 20 like pairs (35%) in the measured order, where the mark was 75% and chance gives 50%. So these energies alone don't tell which oxides an acid etches. No other acid was tested. Split afterwards, 4 of 6 pairs of one valence were right, but only 3 of the other 14. The likely reason is that these energies lack the entropy of the gas that is used up, and so favour a metal that takes more ligands. With two or more ligands on the atom, one search alone can miss a far lower form. "], "members": [{"member": "bare Cr₂O₃(01-12)", "note": "[Cr's share of the crystal] + 3 Hacac → Cr(acac)₃ + 1.5 H₂O. It doesn't depend on the face. HSE06-D3(BJ) is less sure here. Its own record lists a doubt.", "r²SCAN+rVV10": -0.36, "HSE06-D3(BJ)": -0.27, "rev-vdW-DF2": -0.31, "RPBE": -0.52, "ωB97M-V": -0.41}, {"member": "bare bixbyite In₂O₃(111)", "note": "[In's share of the crystal] + 3 Hacac → In(acac)₃ + 1.5 H₂O. It doesn't depend on the face. Its own record lists a doubt.", "r²SCAN+rVV10": 0.11, "HSE06-D3(BJ)": 0.2, "rev-vdW-DF2": 0.16, "RPBE": -0.19, "ωB97M-V": -0.02}, {"member": "bare bixbyite Sc₂O₃(111)", "note": "[Sc's share of the crystal] + 3 Hacac → Sc(acac)₃ + 1.5 H₂O. It doesn't depend on the face. Its own record lists a doubt.", "r²SCAN+rVV10": -0.13, "HSE06-D3(BJ)": 0.06, "rev-vdW-DF2": -0.1, "RPBE": -0.45, "ωB97M-V": -0.27}, {"member": "bare bixbyite Y₂O₃(111)", "note": "[Y's share of the crystal] + 3 Hacac → Y(acac)₃ + 1.5 H₂O. It doesn't depend on the face.", "r²SCAN+rVV10": -0.24, "HSE06-D3(BJ)": -0.13, "RPBE": -0.67, "ωB97M-V": -0.39}, {"member": "bare hexagonal La₂O₃(0001)", "note": "[La's share of the crystal] + 3 Hacac → La(acac)₃ + 1.5 H₂O. It doesn't depend on the face. Its own record lists a doubt.", "r²SCAN+rVV10": -0.27, "HSE06-D3(BJ)": -0.16, "rev-vdW-DF2": -0.26, "RPBE": -0.94, "ωB97M-V": -0.46}, {"member": "bare α-Al₂O₃(0001)", "note": "[Al's share of the crystal] + 3 Hacac → Al(acac)₃ + 1.5 H₂O. It doesn't depend on the face. Its own record lists a doubt.", "r²SCAN+rVV10": -0.31, "HSE06-D3(BJ)": -0.06, "rev-vdW-DF2": -0.24, "RPBE": -0.36, "ωB97M-V": -0.37}, {"member": "bare α-Fe₂O₃(01-12)", "note": "[Fe's share of the crystal] + 3 Hacac → Fe(acac)₃ + 1.5 H₂O. In r²SCAN+rVV10 another spin of Fe(acac)₃ lies within 0.3 eV, which the other methods didn't calculate and may prefer. It doesn't depend on the face. HSE06-D3(BJ) is less sure here. Its own record lists a doubt.", "r²SCAN+rVV10": 0.15, "HSE06-D3(BJ)": 0.04, "rev-vdW-DF2": 0.39, "RPBE": 0.1, "ωB97M-V": -0.05}, {"member": "bare β-Ga₂O₃(010)", "note": "[Ga's share of the crystal] + 3 Hacac → Ga(acac)₃ + 1.5 H₂O. It doesn't depend on the face. Its own record lists a doubt.", "r²SCAN+rVV10": -0.07, "HSE06-D3(BJ)": 0.08, "rev-vdW-DF2": 0.02, "RPBE": -0.11, "ωB97M-V": -0.14}]}]}